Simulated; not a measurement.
{"formula": "CsMnS2", "space_group": "C2/c", "property": "magnetic ground state among collinear orders", "method": {"name": "r²SCAN+rVV10", "program": "dft", "known_error": "On insulators without a U in our tests, it told rightly whether a magnet has a net moment or is an antiferromagnet in 124 of 135, missed measured ordered moments by 0.4 μB on average, and gave an order to 9 of 22 that really have none. Its competing phases and elements may have used any of our builds. Put on one zero, their energies agreed within 0.13 meV per atom in nine of ten, but about one magnetic run in fifty ended in another state."}, "notes": ["The moments are spins alone, and a site's is that within a sphere whose radius is about 0.4 of its atom's shortest bond.", "Without a U, the gap in r²SCAN+rVV10 of a compound with moments on an open d shell can be several times too narrow."], "caution": "Some of these results are doubtful; see the notes after them.", "values": {"magnetic_order": "antiferromagnetic", "kind_of_order_is_decided_in_this_method": true, "net_moment_μB_per_formula_unit": 0.0, "site_moments_μB": {"Mn": [3.2, -3.2]}, "list_of_orders": [{"order": "the ground state's order (spins opposed in all of the Mn–Mn pairs at 2.89 Å and none at 6.89 Å)", "energy_meV_per_magnetic_atom": -232}, {"order": "spins opposed in all of the Mn–Mn pairs at 2.89 Å and all at 6.89 Å", "energy_meV_per_magnetic_atom": -231}, {"order": "spins opposed in all of the Mn–Mn pairs at 2.89 Å and half at 6.89 Å", "energy_meV_per_magnetic_atom": -229}, {"order": "spins opposed in half of the Mn–Mn pairs at 2.89 Å and all at 6.89 Å", "energy_meV_per_magnetic_atom": -38}, {"order": "parallel spins", "energy_meV_per_magnetic_atom": 0}]}, "structure": {"cell": {"a": 7.687, "b": 11.629, "c": 5.771, "beta": 111.24}, "sites": [["Cs", "4e", 0, 0.1543, 0.25], ["Mn", "4e", 0, 0.505, 0.25], ["S", "8f", 0.1997, 0.4169, 0.1026]], "relaxed_in": "r²SCAN+rVV10", "starting_structure": "a calculated one, made by putting other elements into a structure from the Materials Project or the Crystallography Open Database and relaxing it with the learned potential PET-OMat"}, "ground_state": {"method": "r²SCAN+rVV10", "program": "dft", "energy_above_hull_meV_per_atom": 39}, "notes_on_the_results": {"notes": ["By their coarse meshes of k-points, the list's energies can be several meV off.", "Spins are opposed in all of the Mn–Mn pairs at 2.89 Å. The spins form alternating (1 0 −1) layers, 2.7 Å apart.", "This is the lowest state found from 28 collinear starts. The list's distances and energies, per Mn, are from rougher runs with fewer k-points, on one structure close to the final one. With the two compared states relaxed and with the full k-points, this state lies 179 meV per Mn below parallel spins. The list leaves out further states, from −0.7 up. In the list, the states at −38 and 0 are metals."]}}